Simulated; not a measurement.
{"formula": "Ba3Sr3As2P4", "space_group": "P-62m", "property": "relaxed structure and formation energy", "method": {"name": "r²SCAN+rVV10", "program": "dft"}, "notes": ["A learned potential took the relaxation's first steps, and DFT finished it. No distortion of lower symmetry was looked for, except any that an order of spins or orbitals brings, so the crystal may be unstable against one.", "The hull is built from a list of measured and predicted phases of these elements, in the same method. Most of those were relaxed by a learned potential and then loosely by DFT, which in a few left the potential's cell as it was.", "Our list of phases has no other structure of this formula, so none was compared."], "caution": "Some of these results are doubtful; see the notes after them.", "structure": {"cell": {"a": 8.446, "c": 6.173}, "sites": [["Ba", "3f", 0.3123, 0, 0], ["Sr", "3g", 0.6407, 0, 0.5], ["As", "2e", 0, 0, 0.3035], ["P", "4h", "1/3", "2/3", 0.1918]], "relaxed_in": "r²SCAN+rVV10", "before_relaxation": {"source": "a calculated one from the Open Quantum Materials Database", "space_group": "P-62m", "cell": {"a": 8.517, "c": 6.215}, "sites": [["Ba", "3f", 0.3139, 0, 0], ["Sr", "3g", 0.6409, 0, 0.5], ["As", "2e", 0, 0, 0.3019], ["P", "4h", "1/3", "2/3", 0.1916]]}}, "values": {"formation_energy_eV_per_atom": -1.201, "energy_above_hull_meV_per_atom": 81, "cohesive_energy_eV_per_atom": 3.94, "band_gap_eV": 0.67, "gap_is_direct": false, "least_direct_gap_eV": 1.15, "density_g_per_cm3": 4.13, "volume_Å3_per_atom": 31.78, "magnetic_order": "none", "dimensions_of_bonding": 3, "is_polar": false, "nearest_neighbours_Å": {"P–P": 2.37, "As–As": 2.43, "Ba–P": 3.14, "Sr–As": 3.27}, "neighbours": {"Ba": "4 P at 3.14 Å and 2 As at 3.23 Å", "Sr": "2 As at 3.27 Å and 4 P at 3.31 Å", "As": "1 As at 2.43 Å, 3 Ba at 3.23 Å and 3 Sr at 3.27 Å", "P": "1 P at 2.37 Å, 3 Ba at 3.14 Å and 3 Sr at 3.31 Å"}, "lowest_mixture_of_other_formulas": [{"formula": "SrP", "space_group": "P-62m", "share_of_atoms": 0.333, "formation_energy_eV_per_atom": -1.258, "structure_is_from": "the Materials Project"}, {"formula": "Ba3P4", "space_group": "Fdd2", "share_of_atoms": 0.292, "formation_energy_eV_per_atom": -1.186, "structure_is_from": "the Materials Project"}, {"formula": "Ba2Sr3As4", "space_group": "P2_1/c", "share_of_atoms": 0.25, "formation_energy_eV_per_atom": -1.375, "structure_is_by_analogy": true}, {"formula": "Ba5As4", "space_group": "Cmce", "share_of_atoms": 0.125, "formation_energy_eV_per_atom": -1.375, "structure_is_by_analogy": true}], "energy_above_that_mixture_meV_per_atom": 81}, "notes_on_the_results": {"notes": ["With a gap as narrow as this crystal's, r²SCAN+rVV10 can put the wrong valley lowest, as it does in Ge.", "Through its 2 As and 4 P, Ba shares edges with 6 Ba and 6 Sr, and corners with 6 Sr. Through its 2 As and 4 P, Sr shares edges with 6 Ba and 6 Sr, and corners with 6 Ba.", "The formation energy is relative to bcc Ba, fcc Sr (ferromagnetic in r²SCAN+rVV10, unlike the real metal; the moments lower that metal by about 8 meV per Sr atom), grey As and black P (measured enthalpies usually start from red P or else from white P, which lies higher).", "No moments survive from a start with parallel spins.", "The band gap is indirect, from Γ to A. The least direct gap lies at A.", "At its size, the gap in r²SCAN+rVV10 is typically 20 to 40% too narrow, by our tests, and can be under half the real one."], "on_the_method": {"known_error": "On compounds with a large volume per atom in our tests, it missed measured formation enthalpies by 0.06 eV per atom and volumes by 1.7% on average. Its competing phases and elements may have used any of our builds. Put on one zero, their energies agreed within 0.13 meV per atom in nine of ten, but about one magnetic run in fifty ended in another state."}}, "run_times": {"relaxation_and_ground_state": ["The learned potential PET-MAD, first guess at the structure, which DFT may not use (12 atoms): 14 s on 4 vCPUs (AMD EPYC).", "r²SCAN+rVV10 single point, 2 runs (12 atoms): 21 s (36 k-points, spin-polarised) and 31 s (150 k-points) on 4 vCPUs.", "r²SCAN+rVV10 relaxation (12 atoms, 80 k-points, 5 steps): 15 s on 16 vCPUs (Intel Xeon).", "r²SCAN+rVV10 single point with band energies (12 atoms, 80 k-points, bands at 64 k-points): 18 s on 16 vCPUs (Intel Xeon).", "r²SCAN+rVV10 single point with band energies (12 atoms, 80 k-points, bands at 12 k-points): 33 s on 4 vCPUs (AMD EPYC).", "Together these used 15 vCPU-minutes."]}}